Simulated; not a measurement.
{"formula": "Li2PbSnCl8", "space_group": "P-1", "property": "effective masses", "method": {"name": "r²SCAN+rVV10 without spin–orbit coupling or phonons, as the bare bands' conductivity masses, averaged over each edge's carriers at 300 K", "program": "The DFT code and BoltzTraP2 26.3.1"}, "notes": ["A carrier's mass is the harmonic mean over directions.", "The distance to the next band is the least at one k-point, among the states within 0.1 eV of the edge.", "Coordinates of k are in the reciprocal axes of the conventional cell.", "The remaining notes are on the crystal's structure and ground state.", "Without spin–orbit coupling, the gap in r²SCAN+rVV10 of a halide of Tl or Pb is typically about 10% too narrow."], "caution": "Some of these results are doubtful; see the notes after them.", "structure": {"cell": {"a": 6.233, "b": 6.412, "c": 8.222, "alpha": 69.7, "beta": 90.24, "gamma": 79.47}, "sites": [["Li", "2i", 0.468, 0.3359, 0.1865], ["Pb", "1a", 0, 0, 0], ["Sn", "1b", 0, 0, 0.5], ["Cl", "2i", 0.0903, 0.2707, 0.2145], ["Cl", "2i", 0.1405, 0.2166, 0.6534], ["Cl", "2i", 0.3556, 0.762, 0.531], ["Cl", "2i", 0.4264, 0.73, 0.0665]], "relaxed_in": "r²SCAN+rVV10", "starting_structure": "a calculated one from the Alexandria database"}, "values": {"electron_mass_mₑ": 3.7, "electron_masses_by_direction_mₑ": {"at 27° from the normal to the ac plane": 2.0, "at 13° from [10−1]": 3.5, "at 17° from [111]": 36}, "electron_density_of_states_mass_mₑ": 6.9, "effective_density_of_conduction_states_at_300_K_per_cm3": 4.6e+20, "conduction_bottom_at": "Γ", "distance_to_the_next_conduction_band_eV": 1.03, "hole_mass_mₑ": 2.5, "hole_masses_by_direction_mₑ": {"at 3° from c": 1.2, "at 20° from [1−10]": 4.7, "at 15° from [110]": 7.8}, "hole_density_of_states_mass_mₑ": 4.4, "effective_density_of_valence_states_at_300_K_per_cm3": 2.3e+20, "valence_top_at": "near k = (−0.11, 0.19, 0.47)", "distance_to_the_next_valence_band_eV": 0.31}, "ground_state": {"method": "r²SCAN+rVV10", "program": "dft", "energy_above_hull_meV_per_atom": 64, "magnetic_order": "none"}, "notes_on_the_results": {"on_the_method": {"known_error": "We have no test on bands as narrow as its electrons', whose masses depend strongly on the functional, and whose real carriers often hop as small polarons, while in our tests the holes' masses of nine semiconductors were 13% off HSE06's."}}, "run_times": {"this_property": ["r²SCAN+rVV10 single point with band energies, 5 runs (12 atoms, 40 k-points): from 8 s (bands at 294 k-points) to 18 s (bands at 320 k-points) on 16 vCPUs, summing to 62 s.", "r²SCAN+rVV10 single point with band energies (12 atoms, 40 k-points, bands at 1 k-point): 12 s on 4 vCPUs (Intel Xeon).", "BoltzTraP2, band interpolation and Boltzmann transport (12 atoms, 3 bands, 623 irreducible k-points): 10 s on 4 vCPUs (AMD EPYC).", "Together these used 18 vCPU-minutes."]}}